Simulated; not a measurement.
{"formula": "CdHfO3", "space_group": "Pnma", "property": "effective masses", "method": {"name": "r²SCAN without spin–orbit coupling or phonons, as the bare bands' conductivity masses, averaged over each edge's carriers at 300 K", "program": "The DFT code and BoltzTraP2 26.3.1", "known_error": "We have no test on bands as narrow as its holes', whose masses depend strongly on the functional, and whose real carriers often hop as small polarons, while in our tests the electrons' masses of 12 semiconductors were 8% off HSE06's."}, "notes": ["A carrier's mass is the harmonic mean over directions.", "The distance to the next band is the least at one k-point, among the states within 0.1 eV of the edge.", "The remaining notes are on the crystal's structure and ground state.", "The gap in r²SCAN is typically 20 to 30% too narrow, by our tests."], "structure": {"cell": {"a": 5.666, "b": 7.978, "c": 5.504}, "sites": [["Cd", "4c", 0.045, 0.25, 0.4901], ["Hf", "4a", 0, 0, 0], ["O", "4c", 0.4516, 0.25, 0.6097], ["O", "8d", 0.1934, 0.5585, 0.6897]], "relaxed_in": "r²SCAN", "starting_structure": "a calculated one from the Materials Project"}, "values": {"electron_mass_mₑ": 0.35, "electron_masses_by_direction_mₑ": {"along c": 0.32, "along b": 0.34, "along a": 0.39}, "electron_density_of_states_mass_mₑ": 0.34, "effective_density_of_conduction_states_at_300_K_per_cm3": 5e+18, "conduction_bottom_at": "Γ", "distance_to_the_next_conduction_band_eV": 2.02, "hole_mass_mₑ": 3.6, "hole_masses_by_direction_mₑ": {"along a": 2.7, "along c": 3.9, "along b": 5.3}, "hole_density_of_states_mass_mₑ": 7.7, "effective_density_of_valence_states_at_300_K_per_cm3": 5.4e+20, "valence_top_at": "Γ", "distance_to_the_next_valence_band_eV": 0.0}, "ground_state": {"method": "r²SCAN", "program": "dft", "energy_above_hull_meV_per_atom": 18, "magnetic_order": "none"}, "run_times": {"this_property": ["r²SCAN single point with band energies, 6 runs (20 atoms, 36 k-points): from 12 s (bands at 50 k-points) to 94 s (bands at 320 k-points) on 16 vCPUs (Intel Xeon), summing to 4.0 min.", "BoltzTraP2, band interpolation and Boltzmann transport (20 atoms, 11 bands, 798 irreducible k-points): 20 s on 4 vCPUs (AMD EPYC).", "Together these used 66 vCPU-minutes."]}}